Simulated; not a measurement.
{"formula": "BaSnAsO", "space_group": "P6_3mc", "property": "plasma frequency and Fermi velocity", "method": {"name": "r²SCAN+rVV10", "program": "The DFT code and BoltzTraP2 26.3.1", "known_error": "In our tests on 28 metals, its plasma frequencies missed the measured ones by 13% in the median and were mostly too high, most of all in the magnets Fe and FeSn, at 1.7 and 2.6 times the measured."}, "notes": ["BoltzTraP2 interpolated the bands from 108 irreducible k-points. The sums over the Fermi surface are at 300 K, without spin–orbit coupling. The plasma frequency is Drude's, unscreened. All electrons are taken to have one mean free path λ, which isn't calculated. Correlations that make electrons heavier are left out."], "structure": {"cell": {"a": 4.556, "c": 11.643}, "sites": [["Ba", "2b", "1/3", "2/3", 0], ["Sn", "2a", 0, 0, 0.2345], ["As", "2b", "1/3", "2/3", 0.2922], ["O", "2a", 0, 0, 0.0607]], "relaxed_in": "r²SCAN+rVV10", "starting_structure": "a calculated one from the Alexandria database"}, "values": {"plasma_frequency_eV": 3.98, "rms_fermi_velocity_1e5_m_per_s": 7.38, "resistivity_times_mean_free_path_1e-16_ohm_m2": 23.8, "lowest_plasma_frequency_eV": 1.11, "highest_plasma_frequency_eV": 4.81, "resistivity_times_mean_free_path_along_best_axis_1e-16_ohm_m2": 16.3, "resistivity_times_mean_free_path_along_worst_axis_1e-16_ohm_m2": 269}, "ground_state": {"method": "r²SCAN+rVV10", "program": "dft", "energy_above_hull_meV_per_atom": 104, "magnetic_order": "none"}, "notes_on_the_results": {"notes": ["The plasma frequency is 4.81 eV in the ab plane and 1.11 along c, with a root mean square of 3.98. On their own k-mesh, these sums have 0.29 states per eV and atom at the Fermi level.", "The resistivity times λ is 16.3 × 10⁻¹⁶ Ω m² in the ab plane and 269 along c, with a harmonic mean of 23.8."]}, "run_times": {"this_property": ["r²SCAN+rVV10 single point with band energies (8 atoms, 324 k-points, bands at 42 k-points): 19 s on 4 vCPUs (AMD EPYC).", "r²SCAN+rVV10 single point with band energies, 2 runs (8 atoms, 324 k-points): 11 s (bands at 108 k-points) and 17 s (bands at 320 k-points) on 16 vCPUs (AMD EPYC).", "BoltzTraP2, band interpolation and Boltzmann transport, 2 runs (8 atoms, 2 bands): 4 s (42 irreducible k-points) and 5 s (108 irreducible k-points) on 4 vCPUs (AMD EPYC).", "Together these used 9.3 vCPU-minutes."]}}